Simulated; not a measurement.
{"formula": "YHf3Ir2", "space_group": "Pmc2_1", "property": "electric field gradients and quadrupole couplings", "method": {"name": "r²SCAN", "program": "dft", "known_error": "These runs use's own PAW data, which differ from the ground state's."}, "notes": ["The gradients are for atoms at rest. Vzz is the tensor's principal value of largest size. A coupling is the size of eQVzz/h, for the isotope's tabulated quadrupole moment Q (Stone, IAEA, INDC(NDS)-0833, 2021). A site's number counts its element's sites in the structure's order.", "Spin–orbit coupling is left out, which can move the gradients at and beside Hf and Ir. In our tests it moved some heavy elements' by next to nothing, and Bi's in Bi₂Se₃ by over half."], "caution": "Some of these results are doubtful; see the notes after them.", "values": {"sites": {"Y": {"Vzz_1e21_V_per_m2": 0.69, "asymmetry": 0.4}, "Hf1": {"Vzz_1e21_V_per_m2": 11.9, "asymmetry": 0.15, "isotope": "177Hf", "quadrupole_coupling_size_MHz": 969, "highest_NQR_line_MHz": 207}, "Hf2": {"Vzz_1e21_V_per_m2": -9.77, "asymmetry": 1.0, "isotope": "177Hf", "quadrupole_coupling_size_MHz": 796, "highest_NQR_line_MHz": 152}, "Hf3": {"Vzz_1e21_V_per_m2": -10.7, "asymmetry": 0.05, "isotope": "177Hf", "quadrupole_coupling_size_MHz": 869, "highest_NQR_line_MHz": 186}, "Ir1": {"Vzz_1e21_V_per_m2": 24.5, "asymmetry": 0.31, "Vzz_axis": "at 22° to its shortest bond (to Hf)", "isotope": "191Ir", "quadrupole_coupling_size_MHz": 483, "highest_NQR_line_MHz": 245}, "Ir2": {"Vzz_1e21_V_per_m2": 27.4, "asymmetry": 0.53, "Vzz_axis": "towards a neighbouring Hf", "isotope": "191Ir", "quadrupole_coupling_size_MHz": 540, "highest_NQR_line_MHz": 283}}}, "structure": {"cell": {"a": 4.527, "b": 8.2, "c": 6.753}, "sites": [["Y", "2a", 0, 0.0719, 0], ["Hf", "2a", 0, 0.3343, 0.3645], ["Hf", "2b", 0.5, 0.1796, 0.6558], ["Hf", "2b", 0.5, 0.4253, 0.0203], ["Ir", "2a", 0, 0.3469, 0.7562], ["Ir", "2b", 0.5, 0.17, 0.2661]], "relaxed_in": "r²SCAN", "starting_structure": "a calculated one from the Alexandria database"}, "ground_state": {"method": "r²SCAN", "program": "dft", "energy_above_hull_meV_per_atom": 22, "magnetic_order": "none"}, "notes_on_the_results": {"notes": ["By Löwdin's projections in the DFT code, Ir1's d orbitals hold 7.95 electrons, and dxy + dx²−y² − (dxz + dyz)/2 − dz² is −0.05, with z along the axis of Vzz; Ir2's d orbitals hold 7.97 electrons, and dxy + dx²−y² − (dxz + dyz)/2 − dz² is 0.00, with z along the axis of Vzz. These counts move charge from anions to cations, so they compare only between sites with like neighbours, and to about 0.03 electron. A positive imbalance makes Vzz more positive, but uneven p orbitals, which aren't counted, often outweigh it.", "The gradient at Ir1 and Ir2 is less sure than the known error says.", "At Y, Hf1, Hf2 and Hf3, a coarser mesh of k-points may change the gradient by up to a quarter, or by 0.04 × 10²¹ V/m² where it is small.", "Where the asymmetry is near 1, Vzz's sign and axis say little."]}, "run_times": {"this_property": ["r²SCAN single point with electric field gradients (12 atoms, 756 k-points): 5.1 min on 4 vCPUs (Intel Xeon).", "r²SCAN single point with electric field gradients on a coarser k-mesh as a check (12 atoms, 360 k-points): 95 s on 4 vCPUs (Intel Xeon).", "r²SCAN single point (12 atoms, 360 k-points): 29 s on 16 vCPUs (AMD EPYC).", "Together these used 34 vCPU-minutes."]}}